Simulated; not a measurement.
{"formula": "MnPt9Zn2", "space_group": "P4/mmm", "property": "relaxed structure and formation energy", "method": {"name": "r²SCAN", "program": "our DFT code", "known_error": "On magnetic metals in our tests, it missed measured formation enthalpies by 0.08 eV per atom and volumes by 2% on average. Its competing phases and elements may have used any of our builds. Put on one zero, their energies agreed within 0.13 meV per atom in nine of ten, but about one magnetic run in fifty ended in another state."}, "notes": ["A learned potential took the relaxation's first steps, and DFT finished it. No distortion of lower symmetry was looked for, except any that an order of spins or orbitals brings, so the crystal may be unstable against one.", "The values with spin–orbit coupling rest on a further run, with no atom moved and the spins started along c. All the others leave it out. In our tests on six compounds, our DFT code and VASP differed by 0.01 eV per atom on average in the coupling's effect on the formation energy.", "The hull is built from a list of measured and predicted phases of these elements, in the same method. Most of those were relaxed by a learned potential and then loosely by DFT, which in a few left the potential's cell as it was.", "In our tests the cohesive energies of 22 transition metals missed by 0.4 eV per atom on average, and a compound carries its elements' errors in proportion.", "The states at the Fermi level are averaged over about 0.1 eV.", "A label such as Pt1 counts that element's sites, in the structure's order.", "The formation energy is relative to antiferromagnetic δ-Mn (lower in r²SCAN than its usual form), fcc Pt and hcp Zn.", "Our list of phases has no other structure of this formula, so none was compared.", "r²SCAN can give a metal moments that are too large, or that the real one lacks, and can choose the wrong order."], "caution": "Some of these results are doubtful; see the notes after them.", "values": {"formation_energy_eV_per_atom": -0.419, "energy_above_hull_meV_per_atom": 0, "cohesive_energy_eV_per_atom": 5.19, "band_gap_eV": 0.0, "states_at_fermi_level_per_eV_per_atom": 0.77, "unenhanced_sommerfeld_coefficient_mJ_per_K2_per_mol_of_atoms": 1.81, "density_g_per_cm3": 18.13, "volume_Å3_per_atom": 14.82, "magnetic_order": "ferromagnetic", "kind_of_order_is_decided_in_this_method": false, "net_moment_μB_per_formula_unit": 4.14, "formation_energy_with_spin_orbit_eV_per_atom": -0.394, "band_gap_with_spin_orbit_eV": 0.0, "states_at_fermi_level_with_spin_orbit_per_eV_per_atom": 0.78, "dimensions_of_bonding": 3, "is_polar": false, "nearest_neighbours_Å": {"Pt–Zn": 2.74, "Pt–Pt": 2.75, "Mn–Pt": 2.76}, "neighbours": {"Mn": "12 Pt at 2.76 Å [cuboctahedron]", "Pt1": "4 Mn at 2.76 Å and 8 Pt at 2.76 Å [cuboctahedron]", "Pt2": "4 Zn at 2.74 Å and 8 Pt (4 at 2.75 and 4 at 2.76 Å) [cuboctahedron]", "Pt3": "8 Pt at 2.75 Å and 4 Zn at 2.76 Å [cuboctahedron]", "Pt4": "8 Pt (2 at 2.75 and 6 at 2.76 Å), 2 Mn at 2.76 Å and 2 Zn at 2.76 Å [cuboctahedron]", "Zn": "12 Pt (4 at 2.74 and 8 at 2.76 Å) [cuboctahedron]"}, "shortest_distances_of_other_pairs_Å": {"Zn–Zn": 3.85, "Mn–Mn": 3.9, "Mn–Zn": 3.91}, "lowest_mixture_of_other_formulas": [{"formula": "MnPt15Zn4", "space_group": "P4/mmm", "share_of_atoms": 0.556, "formation_energy_eV_per_atom": -0.398, "structure_is_from": "Alexandria"}, {"formula": "MnPt6Zn", "space_group": "P4/mmm", "share_of_atoms": 0.444, "formation_energy_eV_per_atom": -0.447, "structure_is_from": "Alexandria"}], "energy_above_that_mixture_meV_per_atom": 0}, "structure": {"cell": {"a": 3.903, "c": 11.671}, "sites": [["Mn", "1a", 0, 0, 0], ["Pt", "1c", 0.5, 0.5, 0], ["Pt", "2e", 0, 0.5, 0.5], ["Pt", "2h", 0.5, 0.5, 0.3334], ["Pt", "4i", 0, 0.5, 0.1672], ["Zn", "2g", 0, 0, 0.335]], "relaxed_in": "r²SCAN", "before_relaxation": {"source": "a calculated one from the Alexandria database", "space_group": "P4/mmm", "cell": {"a": 3.933, "c": 11.76}, "sites": [["Mn", "1a", 0, 0, 0], ["Pt", "1c", 0.5, 0.5, 0], ["Pt", "2e", 0, 0.5, 0.5], ["Pt", "2h", 0.5, 0.5, 0.3327], ["Pt", "4i", 0, 0.5, 0.1657], ["Zn", "2g", 0, 0, 0.3346]]}}, "notes_on_the_results": {"notes": ["The relaxed crystal is itself among the listed phases, one from Alexandria.", "The magnetic order is undecided, since the lowest states are too close to rank with confidence."]}, "run_times": {"relaxation_and_ground_state": ["The learned potential PET-OMat, first guess at the structure, which DFT may not use (12 atoms): 7 s on 4 vCPUs (AMD EPYC).", "Our DFT code, r²SCAN single point, 2 runs (12 atoms, spin-polarised): 17 s (50 k-points) and 22 s (256 k-points, light settings) on 4 vCPUs (AMD EPYC).", "Our DFT code, r²SCAN single point, 9 runs (spin-polarised): from 14 s (12 atoms, 486 k-points) to 91 s (48 atoms, 64 k-points, light settings) on 16 vCPUs (AMD EPYC), summing to 4.3 min.", "Our DFT code, r²SCAN relaxation, 4 runs (spin-polarised): from 19 s (12 atoms, 200 k-points, 5 steps) to 54 s (24 atoms, 324 k-points, 4 steps) on 16 vCPUs (AMD EPYC), summing to 2.0 min.", "Our DFT code, r²SCAN single point with band energies (12 atoms, 648 k-points, bands at 126 k-points, spin-polarised): 29 s on 16 vCPUs (AMD EPYC).", "Our DFT code, r²SCAN single point with density of states (12 atoms, 128 k-points, 1,024-point k-mesh for the density of states, spin-polarised): 15 s on 16 vCPUs (AMD EPYC).", "Our DFT code, r²SCAN+SOC single point with density of states (12 atoms, 128 k-points, 1,024-point k-mesh for the density of states): 50 s on 16 vCPUs (AMD EPYC).", "Together these used 2.2 vCPU-hours."]}}